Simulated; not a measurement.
{"formula": "AgBF4", "space_group": "Pnma", "property": "Raman spectrum", "method": {"name": "harmonic modes at Γ, from force constants, Born charges and Raman tensors by perturbation theory in r²SCAN, with Placzek's formula for a powder's areas at 532 nm and 300 K, off resonance", "program": "The DFT code, with our own scripts for the modes, their symmetries and their areas", "known_error": "In our tests on 40 insulators, half of 110 measured Raman lines were met within 1.4%, and nine in ten within 7%; the line of largest area was the one that is measured strongest in 8 of 10 crystals (whose spectra we took from memory), and no efficiency was set against a measured one."}, "notes": ["Strongest means of largest area. Widths aren't calculated, and a narrow line may stand taller.", "Only a few kinds of bond are examined in naming a mode's motion, so it may also stretch others.", "The remaining notes are on the crystal's structure and ground state.", "r²SCAN puts Cu's and Ag's filled d levels too high, so such a compound's gap is typically 1 to 2 eV too narrow, and can close."], "values": {"lines_allowed_by_symmetry": 36, "strongest_line_cm-1": 776, "strongest_line_percent_of_area": 52, "strongest_line_efficiency_1e-9_per_cm_per_sr": 15, "total_efficiency_1e-9_per_cm_per_sr": 30, "lines": [{"frequency_cm-1": 28, "symmetry": "B1g", "area_percent_of_strongest": null, "kinetic_energy_and_motion": "Ag 65%, F 33%"}, {"frequency_cm-1": 30, "symmetry": "B3g", "area_percent_of_strongest": null, "kinetic_energy_and_motion": "Ag 67%, F 33%"}, {"frequency_cm-1": 48, "symmetry": "Ag", "area_percent_of_strongest": null, "kinetic_energy_and_motion": "Ag 86%"}, {"frequency_cm-1": 59, "symmetry": "B2g", "area_percent_of_strongest": 3, "kinetic_energy_and_motion": "Ag 87%"}, {"frequency_cm-1": 64, "symmetry": "Ag", "area_percent_of_strongest": 5, "kinetic_energy_and_motion": "Ag 50%, F 46%"}, {"frequency_cm-1": 76, "symmetry": "B1g", "area_percent_of_strongest": 2, "kinetic_energy_and_motion": "F 98%; turns BF₄ groups"}, {"frequency_cm-1": 79, "symmetry": "B3g", "area_percent_of_strongest": 6, "kinetic_energy_and_motion": "F 84%, Ag 15%; turns BF₄ groups"}, {"frequency_cm-1": 84, "symmetry": "Ag", "area_percent_of_strongest": 3, "kinetic_energy_and_motion": "F 52%, Ag 47%"}, {"frequency_cm-1": 97, "symmetry": "B3g", "area_percent_of_strongest": "<1", "kinetic_energy_and_motion": "F 81%, Ag 17%; turns BF₄ groups"}, {"frequency_cm-1": 100, "symmetry": "B1g", "area_percent_of_strongest": "<1", "kinetic_energy_and_motion": "F 68%, Ag 31%"}, {"frequency_cm-1": 105, "symmetry": "B2g", "area_percent_of_strongest": "<1", "kinetic_energy_and_motion": "F 50%, Ag 49%"}, {"frequency_cm-1": 109, "symmetry": "B2g", "area_percent_of_strongest": "<1", "kinetic_energy_and_motion": "F 57%, Ag 41%"}, {"frequency_cm-1": 115, "symmetry": "B3g", "area_percent_of_strongest": 3, "kinetic_energy_and_motion": "F 92%; shifts BF₄ groups"}, {"frequency_cm-1": 118, "symmetry": "Ag", "area_percent_of_strongest": 6, "kinetic_energy_and_motion": "F 86%; shifts BF₄ groups"}, {"frequency_cm-1": 129, "symmetry": "B2g", "area_percent_of_strongest": 1, "kinetic_energy_and_motion": "F 81%; shifts BF₄ groups"}, {"frequency_cm-1": 134, "symmetry": "B1g", "area_percent_of_strongest": "<1", "kinetic_energy_and_motion": "F 90%; shifts BF₄ groups"}, {"frequency_cm-1": 140, "symmetry": "B2g", "area_percent_of_strongest": 1, "kinetic_energy_and_motion": "F 75%; shifts BF₄ groups"}, {"frequency_cm-1": 149, "symmetry": "Ag", "area_percent_of_strongest": 2, "kinetic_energy_and_motion": "F 78%; shifts BF₄ groups"}, {"frequency_cm-1": 350, "symmetry": "Ag", "area_percent_of_strongest": 15, "kinetic_energy_and_motion": "F 100%; bends BF₄ groups"}, {"frequency_cm-1": 351, "symmetry": "B1g", "area_percent_of_strongest": 17, "kinetic_energy_and_motion": "F 100%; bends BF₄ groups"}, {"frequency_cm-1": 351, "symmetry": "B2g", "area_percent_of_strongest": 2, "kinetic_energy_and_motion": "F 100%; bends BF₄ groups"}, {"frequency_cm-1": 356, "symmetry": "B3g", "area_percent_of_strongest": "<1", "kinetic_energy_and_motion": "F 100%; bends BF₄ groups"}, {"frequency_cm-1": 513, "symmetry": "Ag", "area_percent_of_strongest": 2, "kinetic_energy_and_motion": "F 92%; bends BF₄ groups"}, {"frequency_cm-1": 518, "symmetry": "B2g", "area_percent_of_strongest": "<1", "kinetic_energy_and_motion": "F 92%; bends BF₄ groups"}, {"frequency_cm-1": 519, "symmetry": "B1g", "area_percent_of_strongest": "<1", "kinetic_energy_and_motion": "F 93%; bends BF₄ groups"}, {"frequency_cm-1": 521, "symmetry": "B3g", "area_percent_of_strongest": 2, "kinetic_energy_and_motion": "F 93%; bends BF₄ groups"}, {"frequency_cm-1": 530, "symmetry": "Ag", "area_percent_of_strongest": 2, "kinetic_energy_and_motion": "F 91%; bends BF₄ groups"}, {"frequency_cm-1": 535, "symmetry": "B2g", "area_percent_of_strongest": 6, "kinetic_energy_and_motion": "F 93%; bends BF₄ groups"}, {"frequency_cm-1": 771, "symmetry": "B2g", "area_percent_of_strongest": "<1", "kinetic_energy_and_motion": "F 100%; stretches B–F symmetrically"}, {"frequency_cm-1": 776, "symmetry": "Ag", "area_percent_of_strongest": 100, "kinetic_energy_and_motion": "F 100%; stretches B–F symmetrically"}, {"frequency_cm-1": 1002, "symmetry": "B3g", "area_percent_of_strongest": "<1", "kinetic_energy_and_motion": "B 81%, F 19%; stretches B–F antisymmetrically"}, {"frequency_cm-1": 1009, "symmetry": "B1g", "area_percent_of_strongest": "<1", "kinetic_energy_and_motion": "B 81%, F 19%; stretches B–F antisymmetrically"}, {"frequency_cm-1": 1031, "symmetry": "Ag", "area_percent_of_strongest": 2, "kinetic_energy_and_motion": "B 80%, F 20%; stretches B–F antisymmetrically"}, {"frequency_cm-1": 1065, "symmetry": "Ag", "area_percent_of_strongest": 3, "kinetic_energy_and_motion": "B 79%, F 21%; stretches B–F antisymmetrically"}, {"frequency_cm-1": 1086, "symmetry": "B2g", "area_percent_of_strongest": 2, "kinetic_energy_and_motion": "B 79%, F 21%; stretches B–F antisymmetrically"}, {"frequency_cm-1": 1099, "symmetry": "B2g", "area_percent_of_strongest": 7, "kinetic_energy_and_motion": "B 80%, F 20%; stretches B–F antisymmetrically"}], "optical_modes_by_where_symmetry_allows_them": {"Raman": "11Ag + 7B1g + 11B2g + 7B3g", "infrared": "10B1u + 6B2u + 10B3u", "neither Raman nor infrared": "7Au"}, "mean_electronic_permittivity": 2.25}, "structure": {"cell": {"a": 8.016, "b": 5.25, "c": 6.709}, "sites": [["Ag", "4c", 0.1791, 0.25, 0.1675], ["B", "4c", 0.0665, 0.25, 0.6847], ["F", "4c", 0.2008, 0.25, 0.5523], ["F", "4c", 0.4153, 0.25, 0.9164], ["F", "8d", 0.0768, 0.0321, 0.8076]], "relaxed_in": "r²SCAN", "starting_structure": "a measured one from the Crystallography Open Database"}, "ground_state": {"method": "r²SCAN", "program": "dft", "energy_above_hull_meV_per_atom": 0, "magnetic_order": "none"}, "notes_on_the_results": {"notes": ["Its lines under 50 cm⁻¹ aren't counted among the strongest, in the shares or in the efficiencies. They lie close to the laser's own line, and their areas go nearly as the inverse square of an unsure frequency. As calculated, and in percent of the strongest line above 50 cm⁻¹, those areas are 2 at 28, 2 at 30 and 20 at 48 cm⁻¹.", "In the vibration at 776 cm⁻¹, with the largest move of an atom taken as 0.1 Å, the first-order changes of length include +0.09 to +0.11 Å for B–F (1.39 to 1.41 Å long, and changing most at 1.41).", "For the three strongest lines above 50 cm⁻¹, the sites with at least 15% of the kinetic energy are: F3 (50%), F2 (26%) and F1 (24%) in the Ag line at 776 cm⁻¹; F3 (57%), F1 (22%) and F2 (21%) in the B1g line at 351 cm⁻¹; F3 (50%), F1 (26%) and F2 (24%) in the Ag line at 350 cm⁻¹. An element's sites are numbered in the structure's order.", "A separate calculation of its harmonic spectrum, by frozen waves, found no imaginary mode at its own wavevectors."]}, "run_times": {"this_property": ["r²SCAN DFPT Γ-point phonons, permittivity and Born charges with their ground state (24 atoms, 36 k-points, further k-points of its own for the field's response): 56 s on 16 vCPUs (AMD EPYC).", "r²SCAN DFPT Raman tensors and χ⁽²⁾ with their ground state (24 atoms, 18 k-points, 60-point k-mesh for the density and further k-points of its own for the field's response): 88 s on 16 vCPUs (AMD EPYC).", "Together these used 38 vCPU-minutes."]}}